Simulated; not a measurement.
{"formula": "Ti6Ga2O", "space_group": "Fm-3m", "property": "shifts of the vibrations at Γ with pressure", "method": {"name": "harmonic modes at Γ, from force constants by perturbation theory in r²SCAN, in cells with 1% less and more volume, with the shape and atoms relaxed", "program": "The DFT code, with our own scripts for the modes and their slopes", "known_error": "In our tests on 14 insulators without moments, half of 62 measured slopes, all under 10 cm⁻¹ per GPa, were met within 0.4, and nine in ten within 1.1."}, "notes": ["A Grüneisen parameter is −d ln ν/d ln V, and a slope is that times the frequency over the bulk modulus, both at zero pressure and 0 K.", "In our tests, two codes' Grüneisen parameters differed by up to 0.15 for lines above 170 cm⁻¹, and mostly by up to 0.4 for those from 90 to 150, and none under 90 was compared. For a line near 90 cm⁻¹ that pressure softens fast, they were −5.9 and −4.4.", "Polar modes are taken at their transverse frequencies.", "The remaining notes are on the crystal's structure and ground state.", "In an intermetallic compound, boride, carbide or silicide of a transition metal, the gap in r²SCAN can be too wide as well as too narrow."], "values": {"highest_mode_slope_cm-1_per_GPa": 6.7, "highest_mode_gruneisen_parameter": 1.97, "least_gruneisen_parameter_of_modes_from_50_cm-1": 0.8, "modes": [{"frequency_cm-1": 157, "symmetry": "T2g", "allowed_in": "Raman", "gruneisen_parameter": 1.0, "slope_cm-1_per_GPa": 1.1, "kinetic_energy_and_motion": "Ga 87%"}, {"frequency_cm-1": 160, "symmetry": "T1g", "allowed_in": "neither Raman nor infrared", "gruneisen_parameter": 0.8, "slope_cm-1_per_GPa": 0.9, "kinetic_energy_and_motion": "Ti 100%; turns Ti₆O groups"}, {"frequency_cm-1": 195, "symmetry": "T1u", "allowed_in": "infrared", "gruneisen_parameter": 1.81, "slope_cm-1_per_GPa": 2.4, "kinetic_energy_and_motion": "Ga 68%, Ti 31%"}, {"frequency_cm-1": 242, "symmetry": "T1u", "allowed_in": "infrared", "gruneisen_parameter": 1.53, "slope_cm-1_per_GPa": 2.5, "kinetic_energy_and_motion": "Ti 83%, O 17%; bends Ti₆O groups"}, {"frequency_cm-1": 250, "symmetry": "Eg", "allowed_in": "Raman", "gruneisen_parameter": 1.59, "slope_cm-1_per_GPa": 2.7, "kinetic_energy_and_motion": "Ti 100%; stretches Ti–O antisymmetrically"}, {"frequency_cm-1": 270, "symmetry": "T2g", "allowed_in": "Raman", "gruneisen_parameter": 1.75, "slope_cm-1_per_GPa": 3.2, "kinetic_energy_and_motion": "Ti 87%; bends Ti₆O groups"}, {"frequency_cm-1": 275, "symmetry": "T2u", "allowed_in": "neither Raman nor infrared", "gruneisen_parameter": 1.08, "slope_cm-1_per_GPa": 2.0, "kinetic_energy_and_motion": "Ti 100%; bends Ti₆O groups"}, {"frequency_cm-1": 358, "symmetry": "A1g", "allowed_in": "Raman", "gruneisen_parameter": 1.79, "slope_cm-1_per_GPa": 4.4, "kinetic_energy_and_motion": "Ti 100%; stretches Ti–O symmetrically"}, {"frequency_cm-1": 497, "symmetry": "T1u", "allowed_in": "infrared", "gruneisen_parameter": 1.97, "slope_cm-1_per_GPa": 6.7, "kinetic_energy_and_motion": "O 79%, Ti 20%; stretches Ti–O antisymmetrically"}], "bulk_modulus_GPa": 146}, "structure": {"cell": {"a": 8.091}, "sites": [["Ti", "24e", 0.2597, 0, 0], ["Ga", "8c", 0.25, 0.25, 0.25], ["O", "4a", 0, 0, 0]], "relaxed_in": "r²SCAN", "starting_structure": "a calculated one from the Alexandria database"}, "ground_state": {"method": "r²SCAN", "program": "dft", "energy_above_hull_meV_per_atom": 27, "magnetic_order": "none"}, "notes_on_the_results": {"notes": ["A separate calculation of its harmonic spectrum, by frozen waves, found no imaginary mode at its own wavevectors."]}, "run_times": {"this_property": ["r²SCAN relaxation in a fixed cell, 3 runs (9 atoms, 7×7×7 k-mesh): from 7 s (1 step) to 10 s (3 steps) on 4 vCPUs (AMD EPYC), summing to 25 s.", "r²SCAN DFPT Γ-point phonons with their ground state, 3 runs (9 atoms, 7×7×7 k-mesh): 16 to 19 s each on 16 vCPUs (AMD EPYC), summing to 52 s.", "Together these used 16 vCPU-minutes."]}}